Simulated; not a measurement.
{"formula": "KPdH2Cl8", "space_group": "P-1", "property": "band gap", "method": {"name": "HSE06, without phonons or spin–orbit coupling", "program": "dft", "known_error": "We have no test on such magnets, and in our tests on 44 magnetic insulators of 3d metals HSE06 missed the measured gap by 0.7 eV on average."}, "notes": ["The least direct gap is taken within one spin.", "HSE06's band edges were sought on its k-mesh, at points where the ground state's bands lie at or near their edges, and where its own levels pointed to a narrower gap. So a place that symmetry doesn't fix is usually taken from those bands, and is only rough.", "Coordinates of k are in the reciprocal axes of the conventional cell.", "The remaining notes are on the crystal's structure and ground state.", "r²SCAN+rVV10 can choose the wrong magnetic order, or give one to a crystal that really has none."], "caution": "The crystal's structure or ground state is in some doubt; see the notes after the results.", "values": {"band_gap_eV": 1.6, "gap_type": "between opposite spins", "valence_top_at": "Γ", "conduction_bottom_at": "near k = (−0.18, 0.45, 0.35)", "least_direct_gap_eV": 1.82, "least_direct_gap_at": "near k = (0.23, −0.26, 0.39)", "sizes_of_the_largest_moments_within_atomic_spheres_μB": {"Cl": 0.36}}, "structure": {"cell": {"a": 5.894, "b": 6.053, "c": 8.463, "alpha": 82.47, "beta": 84.39, "gamma": 67.4}, "sites": [["K", "1a", 0, 0, 0], ["Pd", "1b", 0, 0, 0.5], ["H", "2i", 0.1816, 0.3163, 0.1717], ["Cl", "2i", 0.1443, 0.6903, 0.7027], ["Cl", "2i", 0.2629, 0.7501, 0.3177], ["Cl", "2i", 0.2851, 0.1538, 0.5546], ["Cl", "2i", 0.3328, 0.3159, 0.0462]], "relaxed_in": "r²SCAN+rVV10", "starting_structure": "a calculated one from the Alexandria database"}, "ground_state": {"method": "r²SCAN+rVV10", "program": "dft", "energy_above_hull_meV_per_atom": 79, "band_gap_eV": 0.8, "magnetic_order": "ferromagnetic", "kind_of_order_is_decided_in_this_method": false}, "notes_on_the_results": {"notes": ["The valence top is in the majority spin, and the conduction bottom in the other.", "The remaining notes are on the crystal's structure and ground state.", "The crystal's strongest bonds, judged by their lengths, formed layers before its relaxation, and now form a three-dimensional network.", "The magnetic order is undecided, since the lowest states are too close to rank with confidence."]}, "run_times": {"this_property": ["HSE06 single point with band energies (12 atoms, 32 k-points, bands at 8 k-points, spin-polarised): 20 s on 16 vCPUs (AMD EPYC)."]}}